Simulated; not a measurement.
{"series": "Selective deposition: Ru(tmm)(CO)₃ [tricarbonyl(trimethylenemethane)ruthenium] on a layer of each inhibitor on bare Ta(110)", "what_changes": "the inhibitor", "about": "These values are gathered from the members' own records, and the series may have further members that aren't given here. A pair of members is compared in the methods that have both. The methods disagree on it if two put it in opposite orders, each by more than any stated margin, and it's otherwise too close to tell if one is within that margin. Signs are counted likewise. A percentage is null where the mean size is within the margin. Agreement between methods doesn't show that they're right.", "quantities": [{"quantity": "the whole precursor's adsorption energy on the full layer, in eV", "methods_and_checks": ["Plane-wave PAW DFT on slabs in the DFT code. Learned potentials proposed the structures, r²SCAN+rVV10 converged them, and any other method is a single point on those. Energies have no zero-point terms. Each member has the fastest of its searched reactions, by transition-state theory at 250 °C and 10 Pa, so the sort can change along the series. A product can fall back until its by-product leaves, or until a further step uses it up, which is assumed to take a second. An H atom that splits off an arriving molecule on a metal is assumed not to return. The layer is one packing in a small periodic cell, on an ideal slab, and a missing molecule repeats in every cell. A real layer has a range of gaps, and boundaries and dirt, and can spread aside to make room. A co-reactant can also change it, as by hydrolysing a silane's remaining ligands. So these numbers don't say whether a real film grows. No barrier in a layer has been checked against a measurement. Forty cases on layers were searched again, from another seed and with twice the effort. In r²SCAN+rVV10, 76 bound states moved by 0.06 eV on average (5% of the binding), and three were lower by 0.2 to 0.9 eV. 126 reactions' tops moved by 0.15 eV (13% of their mean distance from the gas's level): 12 were lower by 0.2 to 1.3 eV, and 14 higher by 0.2 to 1.0. So the fastest rate at 250 °C moved over a hundredfold on 17 of 75 faces. Both searches share their potentials and their rules for sites, and can miss the same path. These are calculated steps on ideal slabs, and no forecast of whether or where a film grows, even where the methods agree. A rule that we built on such steps called 22 of 50 published cases of selective deposition rightly (44%), where always saying “no selectivity” gets 25."], "members": [{"member": "SiMe₃(NMe₂) [(dimethylamino)trimethylsilane]", "r²SCAN+rVV10": -6.75, "rev-vdW-DF2": -5.8, "optB88-vdW": -5.79}, {"member": "aniline", "r²SCAN+rVV10": -0.62, "rev-vdW-DF2": -0.51, "optB88-vdW": -0.71}], "agreement": {"margin": 0.1, "all methods": {"on_each_member's_sign": {"agree": 2, "disagree": 0}, "on_each_pair's_order": {"agree": 1, "disagree": 0}}, "rev-vdW-DF2 against r²SCAN+rVV10": {"on_each_member's_sign": {"agree": 2, "disagree": 0}, "on_each_pair's_order": {"agree": 1, "disagree": 0}, "mean_difference": 0.53, "mean_absolute_difference_as_percent_of_the_mean_size": 14.4, "mean_absolute_difference_in_changes_between_members_as_percent_of_their_mean_size": 13.7}, "optB88-vdW against r²SCAN+rVV10": {"on_each_member's_sign": {"agree": 2, "disagree": 0}, "on_each_pair's_order": {"agree": 1, "disagree": 0}, "mean_difference": 0.435, "mean_absolute_difference_as_percent_of_the_mean_size": 14.2, "mean_absolute_difference_in_changes_between_members_as_percent_of_their_mean_size": 17.1}}}, {"quantity": "the energy of the fastest reaction's top on the full layer, from the reactants, in eV", "methods_and_checks": ["Plane-wave PAW DFT on slabs in the DFT code. Learned potentials proposed the structures, r²SCAN+rVV10 converged them, and any other method is a single point on those. Energies have no zero-point terms. Each member has the fastest of its searched reactions, by transition-state theory at 250 °C and 10 Pa, so the sort can change along the series. A product can fall back until its by-product leaves, or until a further step uses it up, which is assumed to take a second. An H atom that splits off an arriving molecule on a metal is assumed not to return. The layer is one packing in a small periodic cell, on an ideal slab, and a missing molecule repeats in every cell. A real layer has a range of gaps, and boundaries and dirt, and can spread aside to make room. A co-reactant can also change it, as by hydrolysing a silane's remaining ligands. So these numbers don't say whether a real film grows. No barrier in a layer has been checked against a measurement. Forty cases on layers were searched again, from another seed and with twice the effort. In r²SCAN+rVV10, 76 bound states moved by 0.06 eV on average (5% of the binding), and three were lower by 0.2 to 0.9 eV. 126 reactions' tops moved by 0.15 eV (13% of their mean distance from the gas's level): 12 were lower by 0.2 to 1.3 eV, and 14 higher by 0.2 to 1.0. So the fastest rate at 250 °C moved over a hundredfold on 17 of 75 faces. Both searches share their potentials and their rules for sites, and can miss the same path. These are calculated steps on ideal slabs, and no forecast of whether or where a film grows, even where the methods agree. A rule that we built on such steps called 22 of 50 published cases of selective deposition rightly (44%), where always saying “no selectivity” gets 25."], "members": [{"member": "SiMe₃(NMe₂) [(dimethylamino)trimethylsilane]", "note": "Ru(tmm)(CO)₃ → C₇H₅O₃Ru* + H*, by C–H scission. Somewhere on its path inhibitors have moved across the face, with no barrier calculated for that.", "r²SCAN+rVV10": -6.35, "rev-vdW-DF2": -5.43, "optB88-vdW": -5.4}, {"member": "aniline", "note": "Ru(tmm)(CO)₃ → C₇H₅O₃Ru* + H*, by C–H scission.", "r²SCAN+rVV10": 0.83, "rev-vdW-DF2": 1.09, "optB88-vdW": 1.09}], "agreement": {"margin": 0.1, "all methods": {"on_each_member's_sign": {"agree": 2, "disagree": 0}, "on_each_pair's_order": {"agree": 1, "disagree": 0}}, "rev-vdW-DF2 against r²SCAN+rVV10": {"on_each_member's_sign": {"agree": 2, "disagree": 0}, "on_each_pair's_order": {"agree": 1, "disagree": 0}, "mean_difference": 0.59, "mean_absolute_difference_as_percent_of_the_mean_size": 16.4, "mean_absolute_difference_in_changes_between_members_as_percent_of_their_mean_size": 9.2}, "optB88-vdW against r²SCAN+rVV10": {"on_each_member's_sign": {"agree": 2, "disagree": 0}, "on_each_pair's_order": {"agree": 1, "disagree": 0}, "mean_difference": 0.605, "mean_absolute_difference_as_percent_of_the_mean_size": 16.9, "mean_absolute_difference_in_changes_between_members_as_percent_of_their_mean_size": 9.6}}}, {"quantity": "the whole precursor's adsorption energy on the layer with one molecule missing, in eV", "methods_and_checks": ["Plane-wave PAW DFT on slabs in the DFT code. Learned potentials proposed the structures, r²SCAN+rVV10 converged them, and any other method is a single point on those. Energies have no zero-point terms. Each member has the fastest of its searched reactions, by transition-state theory at 250 °C and 10 Pa, so the sort can change along the series. A product can fall back until its by-product leaves, or until a further step uses it up, which is assumed to take a second. An H atom that splits off an arriving molecule on a metal is assumed not to return. The layer is one packing in a small periodic cell, on an ideal slab, and a missing molecule repeats in every cell. A real layer has a range of gaps, and boundaries and dirt, and can spread aside to make room. A co-reactant can also change it, as by hydrolysing a silane's remaining ligands. So these numbers don't say whether a real film grows. No barrier in a layer has been checked against a measurement. Forty cases on layers were searched again, from another seed and with twice the effort. In r²SCAN+rVV10, 76 bound states moved by 0.06 eV on average (5% of the binding), and three were lower by 0.2 to 0.9 eV. 126 reactions' tops moved by 0.15 eV (13% of their mean distance from the gas's level): 12 were lower by 0.2 to 1.3 eV, and 14 higher by 0.2 to 1.0. So the fastest rate at 250 °C moved over a hundredfold on 17 of 75 faces. Both searches share their potentials and their rules for sites, and can miss the same path. These are calculated steps on ideal slabs, and no forecast of whether or where a film grows, even where the methods agree. A rule that we built on such steps called 22 of 50 published cases of selective deposition rightly (44%), where always saying “no selectivity” gets 25."], "members": [{"member": "SiMe₃(NMe₂) [(dimethylamino)trimethylsilane]", "r²SCAN+rVV10": -8.2, "rev-vdW-DF2": -6.97, "optB88-vdW": -6.76}, {"member": "aniline", "r²SCAN+rVV10": -5.86, "rev-vdW-DF2": -4.84, "optB88-vdW": -4.66}], "agreement": {"margin": 0.1, "all methods": {"on_each_member's_sign": {"agree": 2, "disagree": 0}, "on_each_pair's_order": {"agree": 1, "disagree": 0}}, "rev-vdW-DF2 against r²SCAN+rVV10": {"on_each_member's_sign": {"agree": 2, "disagree": 0}, "on_each_pair's_order": {"agree": 1, "disagree": 0}, "mean_difference": 1.12, "mean_absolute_difference_as_percent_of_the_mean_size": 16.0, "mean_absolute_difference_in_changes_between_members_as_percent_of_their_mean_size": 9.0}, "optB88-vdW against r²SCAN+rVV10": {"on_each_member's_sign": {"agree": 2, "disagree": 0}, "on_each_pair's_order": {"agree": 1, "disagree": 0}, "mean_difference": 1.32, "mean_absolute_difference_as_percent_of_the_mean_size": 18.8, "mean_absolute_difference_in_changes_between_members_as_percent_of_their_mean_size": 10.3}}}, {"quantity": "the energy of the fastest reaction's top on the layer with one molecule missing, from the reactants, in eV", "methods_and_checks": ["Plane-wave PAW DFT on slabs in the DFT code. Learned potentials proposed the structures, r²SCAN+rVV10 converged them, and any other method is a single point on those. Energies have no zero-point terms. Each member has the fastest of its searched reactions, by transition-state theory at 250 °C and 10 Pa, so the sort can change along the series. A product can fall back until its by-product leaves, or until a further step uses it up, which is assumed to take a second. An H atom that splits off an arriving molecule on a metal is assumed not to return. The layer is one packing in a small periodic cell, on an ideal slab, and a missing molecule repeats in every cell. A real layer has a range of gaps, and boundaries and dirt, and can spread aside to make room. A co-reactant can also change it, as by hydrolysing a silane's remaining ligands. So these numbers don't say whether a real film grows. No barrier in a layer has been checked against a measurement. Forty cases on layers were searched again, from another seed and with twice the effort. In r²SCAN+rVV10, 76 bound states moved by 0.06 eV on average (5% of the binding), and three were lower by 0.2 to 0.9 eV. 126 reactions' tops moved by 0.15 eV (13% of their mean distance from the gas's level): 12 were lower by 0.2 to 1.3 eV, and 14 higher by 0.2 to 1.0. So the fastest rate at 250 °C moved over a hundredfold on 17 of 75 faces. Both searches share their potentials and their rules for sites, and can miss the same path. These are calculated steps on ideal slabs, and no forecast of whether or where a film grows, even where the methods agree. A rule that we built on such steps called 22 of 50 published cases of selective deposition rightly (44%), where always saying “no selectivity” gets 25."], "members": [{"member": "SiMe₃(NMe₂) [(dimethylamino)trimethylsilane]", "note": "Ru(tmm)(CO)₃ → C₇H₅O₃Ru* + H*, by C–H scission.", "r²SCAN+rVV10": -7.67, "rev-vdW-DF2": -6.43, "optB88-vdW": -6.16}, {"member": "aniline", "note": "Ru(tmm)(CO)₃ → C₇H₅O₃Ru* + H*, by C–H scission.", "r²SCAN+rVV10": -5.32, "rev-vdW-DF2": -4.28, "optB88-vdW": -4.05}], "agreement": {"margin": 0.1, "all methods": {"on_each_member's_sign": {"agree": 2, "disagree": 0}, "on_each_pair's_order": {"agree": 1, "disagree": 0}}, "rev-vdW-DF2 against r²SCAN+rVV10": {"on_each_member's_sign": {"agree": 2, "disagree": 0}, "on_each_pair's_order": {"agree": 1, "disagree": 0}, "mean_difference": 1.14, "mean_absolute_difference_as_percent_of_the_mean_size": 17.6, "mean_absolute_difference_in_changes_between_members_as_percent_of_their_mean_size": 8.5}, "optB88-vdW against r²SCAN+rVV10": {"on_each_member's_sign": {"agree": 2, "disagree": 0}, "on_each_pair's_order": {"agree": 1, "disagree": 0}, "mean_difference": 1.39, "mean_absolute_difference_as_percent_of_the_mean_size": 21.4, "mean_absolute_difference_in_changes_between_members_as_percent_of_their_mean_size": 10.2}}}]}